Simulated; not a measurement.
{"formula": "Ag3TaF8", "space_group": "C222", "property": "Bader charges", "method": {"name": "r²SCAN+rVV10, with Bader's analysis of the density", "program": "our DFT code", "known_error": "In our tests on over 100 crystals, our DFT code's and VASP's mean charges of an element differed by 0.01 e in the median, and by about 0.3 e at most, in perchlorates, where our DFT code's match a calculation with all the electrons."}, "notes": ["Sites are numbered by element in the order of the structure's list, and are given only where an element's atoms differ by 0.05 e or more.", "A Bader charge is not an oxidation state: in a salt it's usually smaller, and in an alloy it also counts how the atoms share the space.", "Our own script averages the atoms' charges, and gives any maximum of the density on a bond between two like atoms of a non-metal or metalloid to those atoms.", "The values leave out spin–orbit coupling.", "The remaining notes are on the crystal's structure and ground state.", "r²SCAN+rVV10 puts Cu's and Ag's filled d levels too high, so such a compound's gap is typically 1 to 2 eV too narrow, and can close."], "caution": "The crystal's structure or ground state is in some doubt; see the notes after the results.", "values": {"mean_charges_e": {"Ag": 0.75, "Ta": 3.28, "F": -0.69}, "charges_of_unlike_sites_e": {"Ag1": 0.68, "Ag2": 0.78}, "mean_basin_volumes_Å3": {"Ag": 22.2, "Ta": 8.6, "F": 15.0}}, "structure": {"cell": {"a": 5.731, "b": 7.6, "c": 9.123}, "sites": [["Ag", "2a", 0, 0, 0], ["Ag", "4k", 0.25, 0.25, 0.8046], ["Ta", "2d", 0, 0, 0.5], ["F", "4g", 0, 0.2771, 0], ["F", "4h", 0, 0.2487, 0.5], ["F", "8l", 0.2298, -0.0018, 0.6526]], "relaxed_in": "r²SCAN+rVV10", "starting_structure": "a calculated one from the Alexandria database"}, "ground_state": {"method": "r²SCAN+rVV10", "program": "our DFT code", "energy_above_hull_meV_per_atom": 161, "magnetic_order": "none"}, "notes_on_the_results": {"notes": ["The remaining notes are on the crystal's structure and ground state.", "The crystal's relaxation moved far from the starting structure.", "The crystal's strongest bonds, judged by their lengths, formed layers before its relaxation, and now form a three-dimensional network.", "The crystal lies 161 meV per atom above another structure of this formula, one built by analogy with a form of Na₃TaF₈, in space group C2/c."]}, "run_times": {"this_property": ["Our DFT code, r²SCAN+rVV10 single point with Bader charges (12 atoms, 196 k-points): 29 s on 4 vCPUs (AMD EPYC)."]}}